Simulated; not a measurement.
{"formula": "AcP3N6", "space_group": "Ibam", "property": "Bader charges", "method": {"name": "r²SCAN, with Bader's analysis of the density", "program": "our DFT code", "known_error": "In our tests on over 100 crystals, our DFT code's and VASP's mean charges of an element differed by 0.01 e in the median, and by about 0.3 e at most, in perchlorates, where our DFT code's match a calculation with all the electrons."}, "notes": ["Sites are numbered by element in the order of the structure's list, and are given only where an element's atoms differ by 0.05 e or more.", "A Bader charge is not an oxidation state: in a salt it's usually smaller, and in an alloy it also counts how the atoms share the space.", "Our own script averages the atoms' charges, and gives any maximum of the density on a bond between two like atoms of a non-metal or metalloid to those atoms.", "The values leave out spin–orbit coupling.", "The remaining notes are on the crystal's structure and ground state.", "The gap in r²SCAN is typically 20 to 30% too narrow, by our tests."], "structure": {"cell": {"a": 6.945, "b": 9.472, "c": 8.795}, "sites": [["Ac", "4a", 0, 0, 0.25], ["P", "4b", 0.5, 0, 0.25], ["P", "8j", 0.1095, 0.3174, 0], ["N", "8j", 0.0513, 0.1624, 0], ["N", "16k", 0.1487, 0.4065, 0.1503]], "relaxed_in": "r²SCAN", "starting_structure": "a calculated one from the Alexandria database"}, "values": {"mean_charges_e": {"Ac": 2.33, "P": 3.44, "N": -2.11}, "charges_of_unlike_sites_e": {"P1": 3.68, "P2": 3.31, "N1": -1.94, "N2": -2.19}, "mean_basin_volumes_Å3": {"Ac": 22.4, "P": 5.3, "N": 17.7}}, "ground_state": {"method": "r²SCAN", "program": "our DFT code", "energy_above_hull_meV_per_atom": 192, "magnetic_order": "none"}, "run_times": {"this_property": ["Our DFT code, r²SCAN single point with Bader charges (20 atoms, 144 k-points): 58 s on 4 vCPUs (Intel Xeon)."]}}